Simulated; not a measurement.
{"formula": "Rb3PtO2", "space_group": "Pnnm", "property": "magnetic ground state among collinear orders", "method": {"name": "r²SCAN+rVV10", "program": "dft", "known_error": "On insulators without a U in our tests, it told rightly whether a magnet has a net moment or is an antiferromagnet in 124 of 135, missed measured ordered moments by 0.4 μB on average, and gave an order to 9 of 22 that really have none. Its competing phases and elements may have used any of our builds. Put on one zero, their energies agreed within 0.13 meV per atom in nine of ten, but about one magnetic run in fifty ended in another state."}, "notes": ["The moments are spins alone, and a site's is that within a sphere whose radius is about 0.4 of its atom's shortest bond.", "The values with spin–orbit coupling rest on a further run, with no atom moved and the spins started along c. All the others leave it out.", "Without a U, the gap in r²SCAN+rVV10 of a compound with moments on an open d shell can be several times too narrow.", "The magnetic orders were compared without spin–orbit coupling, which is strong on Pt, and can change which is lowest."], "caution": "Some of these results are doubtful; see the notes after them.", "structure": {"cell": {"a": 5.991, "b": 10.77, "c": 4.542}, "sites": [["Rb", "2a", 0, 0, 0], ["Rb", "4g", 0.3948, 0.234, 0], ["Pt", "2c", 0, 0.5, 0], ["O", "4g", 0.2522, 0.6126, 0]], "relaxed_in": "r²SCAN+rVV10", "starting_structure": "a calculated one from the Open Quantum Materials Database"}, "values": {"magnetic_order": "antiferromagnetic", "kind_of_order_is_decided_in_this_method": false, "net_moment_μB_per_formula_unit": 0.0, "site_moments_μB": {"Pt": [0.4, -0.4], "O": [0.21, -0.21]}, "with_spin_orbit": {"sizes_of_spin_moments_μB": {"Pt": 0.32, "O": 0.17}}, "without_it_on_the_same_k_points": {"sizes_of_spin_moments_μB": {"Pt": 0.4, "O": 0.21}}, "list_of_orders": [{"order": "the ground state's order (spins opposed in all of the Pt–Pt pairs at 4.54 Å, all at 5.99 Å and half at 6.57 Å)", "energy_meV_per_magnetic_atom": -0.6}, {"order": "spins opposed in all of the Pt–Pt pairs at 4.54 Å, none at 5.99 Å and half at 6.57 Å", "energy_meV_per_magnetic_atom": -0.4}, {"order": "parallel spins", "energy_meV_per_magnetic_atom": 0}, {"order": "spins opposed in none of the Pt–Pt pairs at 4.54 Å, none at 5.99 Å and half at 6.57 Å", "energy_meV_per_magnetic_atom": 0.0}]}, "ground_state": {"method": "r²SCAN+rVV10", "program": "dft", "energy_above_hull_meV_per_atom": 0}, "notes_on_the_results": {"notes": ["By their coarse meshes of k-points, the list's energies can be several meV off.", "The lowest orders that were compared lie within 1 meV per magnetic atom of each other, so in this method the crystal would order only below about 10 K, if at all, unless other pairs of spins couple more strongly.", "The magnetic order is undecided, since the lowest states are too close to rank with confidence. One of them has a net moment of 1.0 μB per formula unit, and the values are for another. Spins are opposed in all of the Pt–Pt pairs at 4.54 Å and in all at 5.99 Å. The spins form alternating (101) layers, 3.6 Å apart.", "This is the lowest state found from seven collinear starts. The list's distances and energies, per Pt, are from rougher runs with fewer k-points, on the structure relaxed from parallel spins. With the full k-points, and relaxed only where that promised a gain, this state lies 0.6 meV per Pt below parallel spins. Relaxing this order promised next to no gain, so its structure is the one to which the parallel start relaxed. The gap depends on the order: in r²SCAN+rVV10 and on the same k-points, another state, with a net moment of 1.0 μB per formula unit, has a gap that is 0.12 eV narrower. The list leaves out further states, from 0.0 up."]}}